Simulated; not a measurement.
{"formula": "RbNaCa2Cl6", "space_group": "R3", "property": "effective masses", "method": {"name": "r²SCAN+rVV10 without spin–orbit coupling or phonons, as the bare bands' conductivity masses, averaged over each edge's carriers at 300 K", "program": "The DFT code and BoltzTraP2 26.3.1", "known_error": "We have no test on bands as narrow as its holes', whose masses depend strongly on the functional, and whose real carriers often hop as small polarons, while in our tests the electrons' masses of 12 semiconductors were 8% off HSE06's."}, "notes": ["A carrier's mass is the harmonic mean over directions.", "The distance to the next band is the least at one k-point, among the states within 0.1 eV of the edge.", "Coordinates of k are in the reciprocal axes of the conventional cell.", "The remaining notes are on the crystal's structure and ground state.", "The gap of a halide in r²SCAN+rVV10 is typically 25 to 35% too narrow, by our tests."], "values": {"electron_mass_mₑ": 0.46, "electron_masses_by_direction_mₑ": {"in the ab plane": 0.45, "along c": 0.49}, "electron_density_of_states_mass_mₑ": 0.45, "effective_density_of_conduction_states_at_300_K_per_cm3": 7.7e+18, "conduction_bottom_at": "Γ", "distance_to_the_next_conduction_band_eV": 0.62, "hole_mass_mₑ": 5.4, "hole_masses_by_direction_mₑ": {"in the ab plane": 4.8, "along c": 7.5}, "hole_density_of_states_mass_mₑ": 11, "effective_density_of_valence_states_at_300_K_per_cm3": 8.9e+20, "valence_top_at": "near k = (0, 0, 0.38)", "distance_to_the_next_valence_band_eV": 0.0}, "structure": {"cell": {"a": 7.259, "c": 18.554}, "sites": [["Rb", "3a", 0, 0, 0], ["Na", "3a", 0, 0, 0.4675], ["Ca", "3a", 0, 0, 0.2625], ["Ca", "3a", 0, 0, 0.7713], ["Cl", "9b", 0.0067, 0.3738, 0.5216], ["Cl", "9b", 0.0144, 0.5785, 0.0249]], "relaxed_in": "r²SCAN+rVV10", "starting_structure": "a calculated one from the Alexandria database"}, "ground_state": {"method": "r²SCAN+rVV10", "program": "dft", "energy_above_hull_meV_per_atom": 33, "magnetic_order": "none"}, "run_times": {"this_property": ["r²SCAN+rVV10 single point with band energies, 2 runs (10 atoms, 50 k-points): 12 s (bands at 1 k-point) and 22 s (bands at 40 k-points) on 4 vCPUs (Intel Xeon).", "r²SCAN+rVV10 single point with band energies, 4 runs (10 atoms, 50 k-points): from 20 s (bands at 270 k-points) to 26 s (bands at 320 k-points) on 16 vCPUs (Intel Xeon), summing to 92 s.", "BoltzTraP2, band interpolation and Boltzmann transport (10 atoms, 9 bands, 561 irreducible k-points): 6 s on 4 vCPUs (AMD EPYC).", "Together these used 27 vCPU-minutes."]}}